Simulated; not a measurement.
{"formula": "Ni3RuGe2", "space_group": "Pmc2_1", "property": "orbital make-up of the electronic states", "method": {"name": "r²SCAN, with Löwdin's projections of the states", "program": "our DFT code", "known_error": "In our tests on 61 crystals, our DFT code and VASP agreed within 0.05 eV on a centre and 1 point on a share nine times in ten, but another choice of orbitals often changes a share by 10 to 60% of itself, and typically moves a centre by 0.1 eV, or by 0.3 for an early metal's d and 0.7 for a metal's p."}, "notes": ["Our DFT code projects the states on free atoms' orbitals, made orthogonal by Löwdin's method, and our own script averages over energy, so counts and shares are approximate.", "A shell's centre is the mean energy of the middle 80% of its filled states, over all its element's atoms, and its marks are the means around their 10% and 90% points. Its count includes its share of the bonds, so a formally empty shell has one too.", "Energies are from the Fermi level, and states are counted down to −12 eV, or −17 for Ge 4s and Ge 4p. A shell may have gaps between its marks, so its centre is a mean and needn't be a level. Weight in a distant band can pull a mark far out, and the centre too.", "Densities of states are of both spins, and are converged to about 5%, except beside narrow peaks and in dips. Those at the Fermi level are averaged over about 0.1 eV, so beside a steep edge they take in its tail.", "The rest of the states lies in shells that aren't named, such as most elements' outer s, or in no orbital, as between the atoms. Most metals' empty p shells aren't projected on, so their neighbours' counts and shares take in part of that weight."], "values": {"filled_shells": {"Ni 3d": {"electrons_per_atom": 8.9, "centre_eV": -1.93, "lower_mark_eV": -3.8, "upper_mark_eV": -0.6}, "Ru 4d": {"electrons_per_atom": 7.5, "centre_eV": -2.53, "lower_mark_eV": -5.5, "upper_mark_eV": -0.5}, "Ge 4s": {"electrons_per_atom": 1.4, "centre_eV": -9.87, "lower_mark_eV": -11.4, "upper_mark_eV": -5.4}, "Ge 4p": {"electrons_per_atom": 3.0, "centre_eV": -4.46, "lower_mark_eV": -6.7, "upper_mark_eV": -1.8}}, "states_at_the_fermi_level_per_eV_per_atom": 0.39, "mean_states_per_eV_per_atom_in_ranges_from_the_fermi_level": {"−1.5 to 0 eV": 1.51, "−0.3 to 0 eV": 0.85, "0 to 0.3 eV": 0.37, "0 to 1.5 eV": 0.36}, "shares_at_the_fermi_level_percent": {"Ni 3d": 51, "Ru 4d": 30, "Ge 4p": 12, "Ge 4s": 2, "the rest": 4}, "states_at_the_fermi_level_per_eV_per_atom_of_its_element": {"Ni 3d": 0.4, "Ru 4d": 0.7, "Ge 4s": 0.024, "Ge 4p": 0.14}}, "structure": {"cell": {"a": 3.726, "b": 7.127, "c": 5.549}, "sites": [["Ni", "2a", 0, 0.0571, 0], ["Ni", "2a", 0, 0.308, 0.3893], ["Ni", "2b", 0.5, 0.183, 0.6937], ["Ru", "2b", 0.5, 0.4446, 0.0784], ["Ge", "2a", 0, 0.3644, 0.8038], ["Ge", "2b", 0.5, 0.1307, 0.2762]], "relaxed_in": "r²SCAN", "starting_structure": "a calculated one from the Alexandria database"}, "ground_state": {"method": "r²SCAN", "program": "our DFT code", "energy_above_hull_meV_per_atom": 16, "magnetic_order": "none"}, "notes_on_the_results": {"notes": ["Within 1.5 eV of the Fermi level the density of states, per eV and atom and averaged over about 0.1 eV, is highest (2.19) at −1.30 eV. Within 1.5 eV of the Fermi level it is lowest (0.25) at +0.65 eV."]}, "run_times": {"this_property": ["Our DFT code, r²SCAN single point with density of states (12 atoms, 350 k-points, 1,944-point k-mesh for the density of states): 67 s on 16 vCPUs (AMD EPYC)."]}}